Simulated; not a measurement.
{"formula": "CdAl2S4", "space_group": "I-4", "property": "Seebeck coefficient against doping and temperature", "of": {"carriers": "holes"}, "method": {"name": "Boltzmann equation at a constant relaxation time, on HSE06's bands with spin–orbit coupling, as our own script fitted them to its levels and r²SCAN's", "program": "The DFT code and BoltzTraP2 26.3.1", "known_error": "In our only tests with gaps over 1 eV in r²SCAN, on three oxides and TiCoSb, whose gaps reach 2.2 eV, it fell short of all 14 measured coefficients, typically by a third."}, "notes": ["BoltzTraP2 interpolated the bands from 302 k-points that symmetry leaves distinct, and misses further points near the edges by about 1 meV.", "Each mass is that of one parabolic band with as many holes and the same conductivity or Seebeck coefficient.", "The values without an axis are for grains of all orientations side by side.", "While one sign of carrier conducts, the coefficient depends on how the relaxation time changes with energy, and not on its length. The second set of values has scattering in proportion to the density of states, which in doped crystals missed measurements by more, nearly always falling short, and sometimes had the wrong sign.", "Doping only moves the Fermi level in the static crystal's bands, which is crude at 10²¹ per cm³. Phonon drag and polarons are left out, and whether the crystal can be so doped or so heated isn't calculated.", "The remaining notes are on the crystal's structure and ground state.", "The gap in r²SCAN is typically 20 to 30% too narrow, by our tests."], "caution": "Some of these results are doubtful; see the notes after them.", "structure": {"cell": {"a": 5.597, "c": 10.163}, "sites": [["Cd", "2a", 0, 0, 0], ["Al", "2b", 0, 0, 0.5], ["Al", "2c", 0, 0.5, 0.25], ["S", "8g", 0.2361, 0.2202, 0.6339]], "relaxed_in": "r²SCAN", "starting_structure": "a measured one from the Crystallography Open Database"}, "values": {"net_doping_per_cm3": [1e+18, 1e+19, 1e+20, 1e+21], "seebeck_coefficient_microvolt_per_K": {"300 K": [778, 579, 382, 189], "600 K": [828, 630, 431, 232], "900 K": [857, 658, 460, 261]}, "seebeck_coefficient_with_scattering_by_density_of_states_microvolt_per_K": {"300 K": [704, 506, 312, 146], "600 K": [827, 628, 431, 242], "900 K": [873, 675, 477, 282]}, "seebeck_coefficient_by_axis_microvolt_per_K": {"a": {"300 K": [776, 578, 381, 188], "600 K": [829, 631, 432, 234], "900 K": [860, 662, 463, 265]}, "c": {"300 K": [780, 582, 385, 192], "600 K": [826, 628, 429, 229], "900 K": [850, 652, 454, 254]}}, "conductivity_over_relaxation_time_1e18_per_ohm_m_s": {"300 K": [0.011, 0.11, 1.1, 10], "600 K": [0.0077, 0.076, 0.76, 7.2], "900 K": [0.0062, 0.062, 0.62, 5.9]}, "conductivity_over_relaxation_time_by_axis_1e18_per_ohm_m_s": {"a": {"300 K": [0.011, 0.11, 1.1, 9.9], "600 K": [0.0076, 0.076, 0.76, 7.2], "900 K": [0.0062, 0.062, 0.62, 6.0]}, "c": {"300 K": [0.011, 0.11, 1.1, 10], "600 K": [0.0077, 0.077, 0.77, 7.3], "900 K": [0.0061, 0.061, 0.61, 5.9]}}, "fermi_level_below_the_valence_band_top_eV": {"300 K": [-0.17, -0.11, -0.05, 0.02], "600 K": [-0.4, -0.28, -0.16, -0.03], "900 K": [-0.64, -0.46, -0.28, -0.09]}, "conductivity_mass_in_electron_masses": {"300 K": [2.6, 2.6, 2.6, 2.8], "600 K": [3.7, 3.7, 3.7, 3.9], "900 K": [4.6, 4.6, 4.6, 4.8]}, "seebeck_mass_in_electron_masses": {"300 K": [9.0, 9.0, 9.0, 8.7], "600 K": [6.7, 6.7, 6.7, 6.3], "900 K": [5.6, 5.6, 5.5, 5.3]}, "highest_power_factor_over_relaxation_time_1e10_W_per_m_K2_s": {"300 K": 36, "600 K": 39, "900 K": 40}, "doping_at_that_power_factor_per_cm3": {"300 K": 1e+21, "600 K": 1e+21, "900 K": 1e+21}, "seebeck_coefficient_at_that_power_factor_microvolt_per_K": {"300 K": 189, "600 K": 232, "900 K": 261}, "gap_of_these_bands_eV": 3.94}, "ground_state": {"method": "r²SCAN", "program": "dft", "energy_above_hull_meV_per_atom": 0, "magnetic_order": "none"}, "notes_on_the_results": {"notes": ["The bands are r²SCAN's, corrected by a fit to HSE06's own levels at 56 k-points. Near the edges the fit misses a point that is left out of it by about 2 meV, on average.", "The bands have a gap of 3.94 eV, against a gap of 3.36 eV in r²SCAN with spin–orbit coupling.", "Within 0.3 eV of their top, the valence bands have maxima at a point near k = (0.11, 0.56, 0) (4 valleys), at Γ (one valley, 0.08 eV lower), at Γ (one valley, 0.15 eV lower), at a point near k = (0.53, 0.31, 0) (4 valleys, in one spin–orbit branch, 0.24 eV lower) and further off at other points. Here k is in the reciprocal axes of the conventional cell. Valleys with a barrier of under 15 meV between them count as one. Where the coupling parts the spins, a valley that is named for a point may lie beside it.", "The highest power factor is sought among the dopings of 10¹⁷ to 10²¹ per cm³ that give the coefficient the carriers' own sign, and leave the Fermi level within 0.5 eV of the gap. At 300, 600 and 900 K it is still rising at one of those limits."]}, "run_times": {"this_property": ["r²SCAN+SOC single point with band energies, 4 runs (7 atoms, 4×4×4 k-mesh): from 8 s (bands at 39 k-points) to 24 s (bands at 214 k-points) on 16 vCPUs (AMD EPYC), summing to 51 s.", "r²SCAN+SOC single point with band energies, 2 runs (7 atoms, 4×4×4 k-mesh): 9 s (bands at 4 k-points) and 13 s (bands at 8 k-points) on 4 vCPUs.", "Gaussian-process model of a hybrid's correction to the bands, 3 runs: 2 s each on 4 vCPUs (AMD EPYC), summing to 6 s.", "HSE06+SOC single point with band energies, 2 runs (7 atoms, 32 k-points, light settings): 44 s (bands at 20 k-points) and 67 s (bands at 28 k-points) on 16 vCPUs (AMD EPYC).", "BoltzTraP2, band interpolation and Boltzmann transport (7 atoms, 16 bands, 302 irreducible k-points): 7 s on 4 vCPUs (AMD EPYC).", "BoltzTraP2, band interpolation and search for valleys (7 atoms, 16 bands, 302 irreducible k-points): 3 s on 4 vCPUs (AMD EPYC).", "Together these used 46 vCPU-minutes."]}}